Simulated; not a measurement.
{"material": "amorphous SiO₂/largely crystalline HfO₂ with an oxide layer of 75% Eu and 25% U", "family": "dipole layers between amorphous silica and largely crystalline hafnia", "design": {"dopant": "Eu", "codopant": "U", "share": 25}, "added_cations_1e14_per_cm2": {"Eu": 5.44, "U": 1.81}, "method": "Learned potentials made this structure. NEP89 quenched the two films, and PET-MAD relaxed them, and then, with every mass set to 25 u, melted the middle of the stack at 5000 K, held it at 3200 K for 4.5 ps, cooled it to 1400 K in 9 ps and then to 100 K, and relaxed it. r²SCAN in VASP at 420 eV (PAW, Γ point, dipole correction) then relaxed it for up to 12 steps, towards 0.12 eV/Å. Atoms tagged 0 stayed where the potentials put them, and those tagged 2 moved as one body. A threshold shift is the vacuum step of a blank, which is the same stack with a layer of HfO₂, less this stack's. The learned potential is poor for open 4f shells, so it melted Y in place of Eu, and only the DFT relaxation tells the two apart. There Eu is trivalent, with its 4f electrons held in the core, so their levels are left out of the gap. Our DFT code has no PAW file of Eu, Gd or Yb with 4f in the core, so VASP calculated these cells. The undoped ones are our DFT code's.", "check_against_measurements": "This method missed its check: for six elements, differences between mean shifts were 0.32 V off, where 0.25 was allowed and predicting no change gives 0.44. That supports a large change's direction, and not its size. The other quantities are unchecked. No measured shift was compared for Eu. No measured shift was compared for U.", "limits": "There is no silicon channel, gate metal or fixed charge, and the layer was put at the interface by hand. The potentials have no explicit long-range electrostatics. PET-MAD's energies favour large dipoles more than r²SCAN's do, so it probably exaggerates differences between layers. The slab's free faces can set its gap. The melt's height is fixed by an assumed volume for each oxide, which the added thickness mostly repeats.", "note": "This is one small glass. Its step scatters from glass to glass by 0.6 to 1.2 V, depending on the layer, so only the mean of many is a prediction. A state's shares are of its weight inside VASP's PAW spheres, and another division would give other shares.", "zero_of_the_shifts": "The blank only adds HfO₂ to HfO₂, which should shift nothing, yet its vacuum step lies 0.26 ± 0.05 V from that of the stack with no layer, for an unknown cause. So the zero of these shifts is unsure by about that much, and those from the blank were mostly more negative than the measured ones.", "threshold_shift_of_all_cells_V": {"mean": -0.337, "standard_error": 0.071, "cells": 123, "mean_from_the_stack_with_no_layer": -0.099}, "r2SCAN": {"vacuum_step_hafnia_less_silica_eV": -0.745, "slab_gap_eV": 1.183, "highest_filled_state_shares": {"O": 0.9, "Si": 0.0, "Hf": 0.09, "U": 0.0, "Eu": 0.01}, "lowest_empty_state_shares": {"O": 0.05, "Si": 0.0, "Hf": 0.0, "U": 0.94, "Eu": 0.0}, "threshold_shift_V": 0.291, "largest_force_left_eV_per_angstrom": 0.556, "dopants": {"Eu": {"effective_coordination_number": 6.02, "oxygen_bond_angstrom": 2.343, "share_of_its_oxygens_on_Si": 0.61, "share_of_its_oxygens_on_Hf": 0.45}, "U": {"effective_coordination_number": 4.55, "oxygen_bond_angstrom": 2.039, "share_of_its_oxygens_on_Si": 0.6, "share_of_its_oxygens_on_Hf": 0.1}}, "Si_O_Si_bridges": 36, "oxygens_on_one_Si": 24, "O_O_bonds": 0}, "structure_from_the_learned_potentials": {"cell_angstrom": [10.5, 10.5, 30.0], "elements": "O O Si Si Si O O O Si O O Si O O Si O Si O Si Si O O O O O Si O Si O O O O Si O Si Si O O Si O O O O Si O O O O O O Si O O Si O O O O O O Si O Si O Si Si O O O Si Si O O O O O O O Hf O O Hf O Hf O Hf Hf O Hf O Hf Hf O O Hf O O O Hf O O O O O O Hf O O Hf O O Hf O O Hf O Hf O Hf O Hf Hf Hf O Hf O Hf O O O Hf O O O O O O O O O Hf O O Hf O U O Eu O O O O Eu O O O O U O Eu O O O O Eu Eu Eu", "tags": "11100011100110011011101000011110000000100010011110101111001111101011100022111121112122111221121122212221122111211111211112212211121212112211111211111111111111111111111", "positions_angstrom": [[4.195, 9.6, 10.902], [9.099, 9.973, 11.24], [1.136, 6.299, 11.397], [5.177, 0.056, 7.022], [10.236, 8.836, 7.408], [8.065, 0.122, 8.721], [0.828, 5.372, 14.423], [10.282, 1.24, 9.485], [4.083, 8.498, 15.125], [1.141, 4.42, 7.802], [4.697, 5.555, 5.842], [9.981, 5.36, 13.5], [2.425, 5.606, 12.189], [2.021, 5.082, 5.437], [1.091, 3.98, 6.235], [8.108, 9.299, 14.922], [6.823, 8.655, 15.608], [6.965, 6.523, 6.985], [9.35, 10.394, 9.725], [4.94, 4.828, 9.676], [1.219, 6.235, 9.77], [5.476, 10.496, 8.585], [8.007, 6.773, 9.399], [4.266, 1.364, 6.623], [8.49, 2.088, 6.992], [3.159, 6.142, 5.967], [2.283, 10.496, 5.652], [5.536, 10.042, 10.139], [8.72, 1.445, 14.168], [3.524, 7.808, 13.76], [5.574, 6.165, 10.365], [9.384, 10.019, 6.612], [2.674, 8.983, 6.165], [4.204, 9.258, 6.743], [2.622, 1.268, 6.635], [8.585, 3.684, 6.649], [8.774, 4.814, 7.829], [2.877, 6.382, 7.554], [1.389, 1.37, 9.588], [6.706, 0.15, 6.416], [2.934, 7.616, 5.283], [1.292, 8.655, 6.997], [7.394, 7.087, 12.026], [8.154, 0.487, 7.143], [1.854, 2.555, 6.057], [3.14, 2.372, 16.615], [3.333, 4.866, 9.506], [6.642, 7.075, 15.375], [5.373, 3.506, 10.528], [9.471, 7.399, 7.215], [5.89, 2.332, 11.538], [7.084, 4.106, 6.058], [6.504, 8.738, 10.198], [7.964, 2.75, 13.738], [7.27, 2.837, 12.253], [4.708, 2.206, 12.647], [10.009, 3.853, 5.802], [5.543, 4.683, 8.205], [1.848, 0.516, 10.911], [0.934, 7.826, 11.929], [6.861, 7.198, 10.493], [4.229, 7.415, 16.324], [3.122, 3.857, 17.39], [2.164, 1.002, 8.195], [1.502, 9.447, 15.456], [2.068, 5.464, 8.618], [8.858, 4.179, 13.758], [6.142, 0.892, 10.87], [1.862, 2.827, 10.158], [8.352, 6.4, 7.848], [6.032, 5.204, 6.732], [10.206, 9.215, 8.989], [9.332, 3.34, 23.072], [1.826, 10.201, 22.453], [9.383, 1.43, 20.96], [0.214, 0.957, 18.848], [6.589, 8.667, 17.271], [7.602, 4.46, 21.169], [3.269, 8.601, 22.902], [10.121, 5.196, 21.112], [8.242, 10.451, 17.985], [6.09, 7.515, 20.696], [9.911, 8.684, 24.717], [5.808, 3.65, 21.884], [1.857, 1.606, 24.378], [3.038, 1.564, 22.715], [6.047, 0.034, 18.276], [5.003, 5.654, 21.806], [8.727, 1.727, 19.026], [4.086, 3.383, 22.868], [8.643, 1.422, 22.867], [0.519, 0.065, 20.785], [6.841, 0.97, 19.834], [6.767, 4.757, 23.612], [5.906, 0.185, 21.703], [2.74, 0.854, 13.393], [9.723, 7.034, 22.831], [7.169, 7.747, 24.643], [5.894, 6.621, 23.692], [5.843, 1.461, 16.849], [9.837, 10.176, 22.577], [1.462, 3.556, 22.578], [1.938, 8.652, 24.532], [6.814, 2.068, 22.494], [5.482, 9.376, 14.954], [0.583, 6.927, 24.292], [1.68, 6.816, 22.593], [1.771, 1.756, 21.02], [6.968, 3.212, 16.857], [2.289, 5.169, 20.734], [1.849, 5.032, 24.601], [0.768, 6.755, 17.188], [2.177, 10.146, 19.576], [9.997, 3.461, 19.206], [8.611, 4.927, 19.521], [5.191, 9.431, 20.011], [8.676, 5.244, 22.833], [1.938, 7.324, 18.67], [1.092, 3.589, 20.48], [7.424, 3.353, 18.856], [1.03, 6.856, 20.565], [2.98, 5.177, 22.893], [0.469, 3.389, 24.272], [8.699, 2.26, 16.899], [8.339, 8.544, 23.238], [9.853, 1.424, 24.56], [3.468, 8.652, 19.096], [2.184, 5.033, 16.722], [3.941, 10.309, 17.882], [7.336, 10.337, 23.236], [5.77, 6.4, 17.362], [9.873, 5.215, 24.613], [10.49, 8.622, 20.343], [5.353, 8.392, 22.455], [7.383, 6.862, 22.238], [2.914, 8.069, 20.973], [3.899, 6.768, 23.953], [4.264, 0.025, 23.14], [2.372, 3.166, 18.737], [6.727, 3.206, 14.752], [2.149, 1.03, 18.11], [7.553, 8.93, 20.829], [4.684, 1.751, 21.219], [0.645, 10.274, 24.166], [10.366, 5.411, 11.924], [2.375, 2.411, 12.183], [1.689, 7.87, 15.786], [9.341, 8.694, 12.935], [1.11, 0.081, 16.574], [4.674, 4.483, 17.384], [7.35, 6.621, 19.184], [4.84, 7.064, 19.037], [2.58, 9.375, 12.193], [0.67, 2.694, 12.727], [0.448, 9.655, 14.253], [3.115, 9.831, 15.273], [9.139, 6.661, 13.931], [2.919, 5.544, 14.279], [10.121, 6.275, 18.86], [4.314, 1.615, 14.895], [2.998, 3.52, 14.176], [7.288, 5.166, 16.914], [4.804, 5.426, 14.084], [9.93, 8.18, 17.037], [9.355, 0.344, 15.946], [7.037, 5.747, 13.752], [8.8, 8.376, 18.87]]}, "structure_after_r2SCAN": {"cell_angstrom": [10.5, 10.5, 30.0], "elements": "O O Si Si Si O O O Si O O Si O O Si O Si O Si Si O O O O O Si O Si O O O O Si O Si Si O O Si O O O O Si O O O O O O Si O O Si O O O O O O Si O Si O Si Si O O O Si Si O O O O O O O Hf O O Hf O Hf O Hf Hf O Hf O Hf Hf O O Hf O O O Hf O O O O O O Hf O O Hf O O Hf O O Hf O Hf O Hf O Hf Hf Hf O Hf O Hf O O O Hf O O O O O O O O O Hf O O Hf O U O Eu O O O O Eu O O O O U O Eu O O O O Eu Eu Eu", "tags": "11100011100110011011101000011110000000100010011110101111001111101011100022111121112122111221121122212221122111211111211112212211121212112211111211111111111111111111111", "positions_angstrom": [[4.076, 9.584, 10.819], [9.066, 10.057, 11.188], [1.049, 6.416, 11.316], [5.177, 0.056, 7.022], [10.236, 8.836, 7.408], [8.065, 0.122, 8.721], [0.684, 5.424, 14.408], [10.264, 1.274, 9.403], [4.13, 8.612, 14.887], [1.141, 4.42, 7.802], [4.697, 5.555, 5.842], [9.855, 5.421, 13.46], [2.296, 5.68, 12.128], [2.021, 5.082, 5.437], [1.091, 3.98, 6.235], [8.042, 9.461, 14.725], [6.716, 8.947, 15.4], [6.965, 6.523, 6.985], [9.36, 10.428, 9.684], [4.923, 4.762, 9.668], [1.158, 6.256, 9.707], [5.476, 10.496, 8.585], [7.999, 6.753, 9.4], [4.266, 1.364, 6.623], [8.49, 2.088, 6.992], [3.159, 6.142, 5.967], [2.283, 10.496, 5.652], [5.461, 9.96, 10.108], [8.703, 1.496, 13.835], [3.77, 7.721, 13.575], [5.649, 5.975, 10.484], [9.384, 10.019, 6.612], [2.674, 8.983, 6.165], [4.204, 9.258, 6.743], [2.622, 1.268, 6.635], [8.585, 3.684, 6.649], [8.774, 4.814, 7.829], [2.877, 6.382, 7.554], [1.351, 1.495, 9.512], [6.706, 0.15, 6.416], [2.934, 7.616, 5.283], [1.292, 8.655, 6.997], [7.415, 7.119, 12.023], [8.154, 0.487, 7.143], [1.854, 2.555, 6.057], [3.119, 2.575, 16.35], [3.327, 4.935, 9.54], [6.262, 7.445, 15.063], [5.154, 3.327, 10.405], [9.471, 7.399, 7.215], [5.792, 2.226, 11.429], [7.084, 4.106, 6.058], [6.365, 8.615, 10.153], [7.911, 2.783, 13.444], [7.185, 2.862, 11.983], [4.62, 2.094, 12.559], [10.009, 3.853, 5.802], [5.543, 4.683, 8.205], [1.863, 0.751, 10.873], [0.922, 7.956, 11.804], [6.852, 7.123, 10.504], [4.075, 7.87, 16.343], [3.13, 4.015, 17.165], [2.164, 1.002, 8.195], [1.412, 9.454, 15.15], [2.068, 5.464, 8.618], [8.771, 4.205, 13.552], [6.112, 0.754, 10.886], [1.725, 2.997, 10.014], [8.352, 6.4, 7.848], [6.032, 5.204, 6.732], [10.206, 9.215, 8.989], [9.194, 3.53, 22.611], [1.688, 10.391, 21.992], [9.334, 1.662, 20.536], [0.095, 1.125, 18.372], [6.545, 8.888, 17.046], [7.474, 4.642, 20.744], [3.131, 8.791, 22.441], [9.987, 5.44, 20.647], [8.134, 10.686, 17.648], [5.92, 7.687, 20.276], [9.773, 8.874, 24.256], [5.702, 3.863, 21.494], [1.719, 1.796, 23.917], [2.9, 1.754, 22.254], [5.975, 0.226, 18.004], [4.879, 5.85, 21.382], [8.638, 1.955, 18.632], [3.948, 3.573, 22.407], [8.506, 1.612, 22.407], [0.409, 0.226, 20.339], [6.766, 1.214, 19.51], [6.63, 4.947, 23.152], [5.739, 0.398, 21.301], [2.356, 1.252, 13.364], [9.585, 7.224, 22.37], [7.032, 7.938, 24.182], [5.756, 6.811, 23.231], [5.785, 1.654, 16.602], [9.699, 10.366, 22.116], [1.324, 3.746, 22.118], [1.8, 8.842, 24.071], [6.66, 2.262, 22.105], [5.376, 9.75, 14.807], [0.446, 7.117, 23.831], [1.542, 7.006, 22.132], [1.656, 1.92, 20.539], [6.857, 3.372, 16.491], [2.147, 5.358, 20.293], [1.712, 5.222, 24.14], [0.604, 6.904, 16.761], [2.062, 10.263, 19.137], [9.897, 3.666, 18.785], [8.518, 5.126, 19.129], [5.032, 9.633, 19.585], [8.539, 5.434, 22.372], [1.793, 7.493, 18.215], [0.96, 3.77, 20.065], [7.339, 3.611, 18.43], [0.959, 7.074, 20.13], [2.843, 5.367, 22.432], [0.331, 3.579, 23.812], [8.612, 2.48, 16.535], [8.202, 8.734, 22.777], [9.715, 1.614, 24.099], [3.364, 8.799, 18.566], [2.278, 5.23, 16.439], [3.86, 10.531, 17.44], [7.199, 10.528, 22.775], [5.626, 6.533, 17.046], [9.735, 5.405, 24.152], [10.384, 8.796, 19.914], [5.216, 8.582, 21.994], [7.245, 7.056, 21.785], [2.798, 8.24, 20.506], [3.761, 6.958, 23.492], [4.127, 0.215, 22.679], [2.272, 3.358, 18.432], [6.635, 3.212, 14.43], [2.093, 1.206, 17.789], [7.414, 9.059, 20.296], [4.519, 1.917, 20.775], [0.507, 10.464, 23.705], [10.199, 5.7, 11.897], [2.32, 2.704, 12.048], [1.662, 7.83, 15.272], [9.19, 8.645, 12.791], [1.26, 0.175, 16.229], [4.67, 4.604, 17.306], [7.142, 6.686, 18.628], [4.679, 7.199, 18.718], [2.452, 9.565, 12.184], [0.614, 3.126, 12.547], [0.358, 9.737, 13.98], [2.99, 9.81, 14.666], [9.006, 6.646, 14.082], [2.791, 5.743, 14.23], [9.91, 6.463, 18.311], [4.256, 1.471, 14.761], [2.943, 3.785, 13.921], [7.046, 5.339, 16.17], [4.661, 5.488, 14.657], [10.07, 8.542, 16.604], [9.429, 0.534, 15.674], [6.883, 5.714, 13.84], [8.655, 8.539, 18.428]]}, "run_times": ["melt and quench of 2 cells with the learned potential PET-MAD, 64 runs (167 atoms): 3,577 to 6,317 s each on 4 vCPUs (AMD EPYC, Intel Xeon).", "r²SCAN relaxation in VASP, 128 runs (167 atoms): 1,064 to 16,756 s each on 16 vCPUs (AMD EPYC, Intel Xeon).", "HSE06 single point in VASP, 4 runs (167 atoms): 1,799 to 2,546 s each on 16 vCPUs (AMD EPYC)."]}